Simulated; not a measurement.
{"formula": "BaCu2SnS4", "space_group": "P3_121", "property": "surface energy and band edges", "of": {"face": "(1 0 -1 1)", "termination": "half a plane of Ba, with S at 0.27 Å beneath it as cut"}, "method": {"name": "r²SCAN on a slab, with HSE06 for the band edges that are marked so", "program": "dft", "known_error": "In our tests on ten faces, ionisation energies were on average 0.4 eV off in HSE06 and 0.8 in r²SCAN, and up to 1.1 and 1.7 too low (MgO), and seven faces' affinities 0.3 and 0.4 eV off on average, and up to 0.9 and 1.2; the surface energy is untested."}, "notes": ["The band edges given are the crystal's own.", "The surface stress is rough: in our test on one face of a metal, it went from 0.8 to 1.9 N/m with the mesh and the thickness.", "The cut leaves half of one plane on each side, and a face that ends in a whole plane can have very different values.", "The cut breaks 9.4 Ba–S (3.21 to 3.32 Å) and 5.6 Cu–S (2.31 to 2.36 Å) bonds per nm², for the two new faces together.", "The slab is bare and stoichiometric. A learned potential (PET-OMat) chose its cut and starting positions, from which r²SCAN relaxed it, with its middle held. A reconstruction may have been missed.", "The values leave out spin–orbit coupling.", "The remaining notes are on the crystal's structure and ground state.", "r²SCAN puts Cu's and Ag's filled d levels too high, so such a compound's gap is typically 0.6 to 1.1 eV too narrow, and can close."], "caution": "Some of these results are doubtful; see the notes after them.", "structure": {"cell": {"a": 6.389, "c": 15.718}, "sites": [["Ba", "3a", 0.4261, 0, "1/3"], ["Cu", "6c", 0.0635, 0.4321, 0.4214], ["Sn", "3b", 0.2945, 0, "5/6"], ["S", "6c", 0.0601, 0.5582, 0.0469], ["S", "6c", 0.1124, 0.7653, 0.502]], "relaxed_in": "r²SCAN", "starting_structure": "a calculated one from the Materials Project", "slab": {"atoms": 144, "thickness_A": 15.7, "surface_cell": {"a": 6.39, "b": 33.33, "gamma": 90.0}}}, "values": {"surface_energy_J_per_m2": 0.58, "ionisation_energy_eV": 3.81, "electron_affinity_eV": 3.05, "ionisation_energy_hse06_eV": 4.35, "electron_affinity_hse06_eV": 2.75, "work_function_eV": 3.26, "gap_at_face_eV": 0.0, "tensile_surface_stress_averaged_over_directions_N_per_m": 0.1, "outer_atoms_move_out_from_slab_middle_A": {"Ba": -0.2}}, "measured": ["Measured on BaCu2SnS4 (P3121): electron affinity 3.28 eV (film, UPS and inverse photoemission)."], "ground_state": {"method": "r²SCAN", "program": "dft", "energy_above_hull_meV_per_atom": 0, "magnetic_order": "none"}, "notes_on_the_results": {"notes": ["The face has states of its own at the Fermi level. Moments or a larger reconstruction could open a gap and lower the energy.", "HSE06 was run on a mesh that is coarse for a slab with no gap, so its band edges are less sure.", "Another cut of this face, which the learned potential puts about as low or lower, wasn't calculated to the end or failed a check."]}, "run_times": {"this_property": ["The learned potential PET-OMat, first guess at the structure, which DFT may not use (24 atoms): 8 s on 4 vCPUs (AMD EPYC).", "The learned potential PET-OMat, screening and relaxations of candidate slabs, 3 runs (at most 128 atoms): from 2.4 min (1 face) to 13 min (13 faces) on 16 vCPUs, summing to 23 min.", "r²SCAN single point, 29 runs: from 21 s (48 atoms, 6 k-points, cell with vacuum) to 12 min (144 atoms, 18 k-points, cell with vacuum) on 16 vCPUs, summing to 98 min.", "r²SCAN single point, 2 runs (24 atoms, 70 k-points): 1.7 to 1.9 min each on 4 vCPUs (AMD EPYC).", "r²SCAN relaxation in a fixed cell, 8 runs (cell with vacuum): from 50 s (48 atoms, 8 k-points, 5 steps) to 9.4 min (96 atoms, 12 k-points, 8 steps) on 16 vCPUs (AMD EPYC), summing to 27 min.", "r²SCAN relaxation in a fixed cell, 2 runs (144 atoms, 12 k-points, cell with vacuum): 6.7 min (6 steps) and 8.2 min (7 steps) on 32 vCPUs (AMD EPYC).", "r²SCAN single point with band energies, 4 runs (cell with vacuum): from 2.8 min (72 atoms, 10 k-points, bands at 17 k-points) to 15 min (144 atoms, 18 k-points, bands at 11 k-points) on 16 vCPUs (AMD EPYC), summing to 36 min.", "r²SCAN single point with band energies, 2 runs (24 atoms, bands at 1 k-point): 21 s (36 k-points) and 27 s (50 k-points) on 4 vCPUs (AMD EPYC).", "HSE06 single point with band energies (24 atoms, 36 k-points, bands at 1 k-point): 1.7 min on 16 vCPUs (Intel Xeon).", "HSE06 single point (96 atoms, 4 k-points, cell with vacuum): 11 min on 32 vCPUs (Intel Xeon).", "HSE06 single point, 3 runs (cell with vacuum): from 2.8 min (48 atoms, 6 k-points) to 31 min (96 atoms, 4 k-points) on 16 vCPUs, summing to 38 min.", "Together these used 74 vCPU-hours.", "These runs were for 6 cuts of its faces together."]}}